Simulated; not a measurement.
{"formula": "Cu2ZrTeSe2", "space_group": "C2/m", "property": "electronic permittivity and Born charges", "method": {"name": "HSE06 perturbation theory, with the ions held, on the structure from r²SCAN", "program": "dft", "known_error": "In our tests of HSE06 on 19 crystals without moments, the electronic permittivity was typically 2% from the measured one, and at worst 35% too low."}, "notes": ["The structure's stability wasn't tested in HSE06.", "The values leave out spin–orbit coupling.", "The remaining notes are on the crystal's structure and ground state.", "r²SCAN puts Cu's and Ag's filled d levels too high, so such a compound's gap is typically 0.6 to 1.1 eV too narrow, and can close."], "caution": "Some of these results are doubtful; see the notes after them.", "values": {"electronic_permittivity": null, "refractive_index": null, "principal_refractive_indices": null, "birefringence": null, "reflectance_below_the_gap": null, "electronic_polarisability_Å3_per_formula_unit": null, "electronic_permittivity_tensor": null, "born_charges_e": null}, "structure": {"cell": {"a": 19.928, "b": 3.979, "c": 7.238, "beta": 100.6}, "sites": [["Cu", "4i", 0.0475, 0, 0.1553], ["Cu", "4i", 0.2877, 0, 0.5779], ["Zr", "4i", 0.3598, 0, 0.9583], ["Te", "4i", 0.2505, 0, 0.2188], ["Se", "4i", 0.077, 0, 0.8388], ["Se", "4i", 0.4124, 0, 0.662]], "relaxed_in": "r²SCAN", "starting_structure": "a calculated one from the Open Quantum Materials Database"}, "ground_state": {"method": "r²SCAN", "program": "dft", "energy_above_hull_meV_per_atom": 24, "magnetic_order": "none"}, "notes_on_the_results": {"notes": ["The numbers that follow are only as calculated, and are too unsure to count as results. The response to a field didn't converge with the k-points of our usual mesh, and no finer one was run.", "Electronic permittivity ε∞, with the ions held: 10.29 along b, and from 7.47 to 8.52 in the plane of a and c, with a mean of 8.76. Well below the gap and above the vibrations, the mean gives a refractive index of 2.960, and the birefringence is 0.475.", "Born charges in e, as means over directions: Cu1 +0.45 (principal values +0.23, +0.25 and +0.87), Cu2 +0.73 (principal values +0.44, +0.86 and +0.88), Zr +3.82 (principal values +2.69, +3.00 and +5.77), Te −1.95 (principal values −2.71, −1.77 and −1.38), Se1 −1.92 (principal values −3.25, −1.89 and −0.62), Se2 −1.12 (principal values −1.55, −0.93 and −0.90).", "Where the gap without exact exchange is narrow or closed, as it is here, HSE06's electronic permittivity can be far off."]}, "run_times": {"this_property": ["HSE06 single point (12 atoms, 36 k-points): 52 s on 16 vCPUs (Intel Xeon).", "HSE06 DFPT permittivity and Born charges with their ground state (12 atoms, 36 k-points): 18 min on 32 vCPUs (Intel Xeon).", "Together these used 10 vCPU-hours."]}}